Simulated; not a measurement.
{"formula": "ScHf2NiIr2Al3", "space_group": "Amm2", "property": "surface energy and work function", "of": {"face": "(0 1 0)", "terminations": ["half a plane of Al, with Ir at 0.58 Å beneath it as cut", "half a plane of Al, with ScNiAl at 1.52 Å beneath it as cut"]}, "method": {"name": "r²SCAN on a slab", "program": "dft", "known_error": "In our r²SCAN tests, work functions were 0.2 eV too low on average and up to 0.7 (37 faces of 16 crystals), and five elements' mean surface energies within 21% of measurement; compounds' are untested."}, "notes": ["The slab has no spin, so any moment that Ni would take up at the face is left out.", "The surface stress is rough: in our test on one face of a metal, it went from 0.8 to 1.9 N/m with the mesh and the thickness.", "The cut leaves half of one plane on each side, and a face that ends in a whole plane can have very different values.", "The cut breaks 16.7 Hf–Al (3.01 to 3.03 Å), 8.3 Ir–Al (2.71 to 2.75 Å), 8.3 Sc–Ir (2.78 Å), 4.2 Hf–Ni (2.84 Å), 4.2 Ni–Al (2.46 Å) and 4.2 Sc–Al (3.01 Å) bonds per nm², for the two new faces together.", "The slab's two sides differ, so its energy and stress are their means, and any pair of numbers is in the order of the terminations.", "The slab is bare and stoichiometric. A learned potential (PET-OMat) chose its cut and starting positions, from which r²SCAN relaxed it, with its middle held. A reconstruction may have been missed, and no other thickness was tried.", "The values leave out spin–orbit coupling."], "values": {"mean_surface_energy_J_per_m2": 2.09, "work_function_eV": [4.34, 4.02], "mean_tensile_surface_stress_averaged_over_directions_N_per_m": 0.9, "outer_atoms_move_out_from_slab_middle_A": [{"Al": -0.06}, {"Al": -0.28}]}, "structure": {"cell": {"a": 3.359, "b": 12.356, "c": 7.141}, "sites": [["Sc", "2a", 0, 0, 0], ["Hf", "4d", 0, 0.2012, 0.3957], ["Ni", "2a", 0, 0, 0.5895], ["Ir", "4e", 0.5, 0.1696, 0.0988], ["Al", "2b", 0.5, 0, 0.343], ["Al", "4e", 0.5, 0.123, 0.7222]], "relaxed_in": "r²SCAN", "starting_structure": "a calculated one from the Open Quantum Materials Database", "slab": {"atoms": 54, "thickness_A": 18.5, "surface_cell": {"a": 3.36, "b": 14.28, "gamma": 90.0}}}, "ground_state": {"method": "r²SCAN", "program": "dft", "energy_above_hull_meV_per_atom": 28, "magnetic_order": "none"}, "notes_on_the_results": {"notes": ["Another cut of this face gives 2.07 J/m², as the mean of its two sides."]}, "run_times": {"this_property": ["The learned potential PET-OMat, first guess at the structure, which DFT may not use (9 atoms): 10 s on 4 vCPUs (AMD EPYC).", "The learned potential PET-OMat, screening and relaxations of candidate slabs, 3 runs (at most 112 atoms): from 62 s (1 face) to 4.4 min (12 faces) on 16 vCPUs (AMD EPYC), summing to 6.5 min.", "r²SCAN relaxation in a fixed cell, 5 runs (cell with vacuum): from 59 s (27 atoms, 66 k-points, 5 steps) to 4.2 min (54 atoms, 33 k-points, 6 steps) on 16 vCPUs, summing to 13 min.", "r²SCAN single point, 10 runs: from 27 s (9 atoms, 1,496 k-points) to 4.8 min (54 atoms, 68 k-points, cell with vacuum) on 16 vCPUs, summing to 17 min.", "Together these used 9.7 vCPU-hours.", "These runs were for 5 cuts of its faces together."]}}